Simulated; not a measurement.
{"film": "amorphous In–Sn oxide (In:Sn = 5:1)", "defect": "one added H", "series": "Added H atoms in amorphous In–Sn oxide (In:Sn = 5:1), from site to site", "method": "Plane-wave PAW DFT in our DFT code, at the one k-point (¼, ¼, ¼) and at the film's own fixed lattice. r²SCAN found the structures, with the middle of a smooth cutoff at 330 eV in the searches and then at 540 eV. HSE06, DD-PBE0 and HISS are single points at those structures, at 510 eV. DD-PBE0 has 1/ε∞ = 0.242 of exact exchange, by the film's calculated ε∞, and HISS is a double range-separated hybrid. An even number of electrons was relaxed without spin, and then tested for a lower magnetic state in r²SCAN, but in the hybrids only at saddles with a narrow gap. \"HSE06, relaxed\" is no single point, but has each structure converged again in HSE06. At each charge DFT relaxed starting structures about the site, and for a full shell that stayed there a learned potential proposed more. The lowest form at the site was taken, which needn't be the lowest in the cell. Where hops were searched, it then settled, step by step, into any lower minimum that it reaches with its electrons kept, either over less than 0.2 eV or, if that minimum is no hop away, by a way no higher than its lowest hop. Values are for the settled form unless they say otherwise. H was searched throughout one sphere, of radius 3.5 Å about an O, so its forms lie at different places. At +1 it's a hydroxyl. At −1 it was searched as H⁻ on metal, and separately as a hydroxyl beside two electrons that metals trap within 4.2 Å of the H, and a level takes the lower of those in each method unless it says otherwise. That second search mostly began by drawing two metals together as the O between them made way, or by making room for a lone pair on any Sn, Sb or Ge. It had no learned potential, hops or settling, so how fast its form arises is unknown, and charge 0 wasn't started from it. A hop moves an O or H by over 1.5 Å to another site, or changes what an H is bonded to. It keeps any trapped electrons at every minimum and saddle on its way, and in r²SCAN has a barrier back of at least 0.15 eV. Its barrier is r²SCAN's highest saddle over the start, with no zero-point energy or correction for images. Where it has several, those within 0.1 eV of that one were tested too, and some lower ones, as where its prefactor is large. Its rate adds the waiting time over any of them that lengthens the wait by a quarter or more in some method. An untested one may still be the slowest. A rate is along that one way, and counts no time in any minimum but the start. A hop's end may fall further. A single hop may be undone, so these aren't the activation energies of diffusion. Climbing-image nudged elastic bands (NEBs) ran towards the likeliest neighbouring minima. A saddle was sought at each hump, and any that converged was relaxed down both sides, until saddles, or NEBs with no hump, joined the two ends, or a few rounds had run. The lowest hops found are given, with each sort of end in turn. Rates are from harmonic transition-state theory with quantum modes and no thermal expansion, times Skodje and Truhlar's tunnelling factor for a parabolic barrier. A prefactor is one saddle's rate divided by exp(−barrier/kT), so it includes the zero-point energy, which the barrier leaves out. Every method's rate has r²SCAN's prefactor, in which any other mode within 15 cm⁻¹ of zero counts as 15. The modes are the whole cell's, at the lower cutoff. Structures and charges are r²SCAN's. A metal counts as bonded to O and to H within 2.65 and 2.45 Å for In and 2.6 and 2.35 Å for Sn. A bond to O is broken or made if it passes that by 0.15 Å on both sides. Coordinates are in Å from the O, the vacant site, the H or the middle of two H.", "film's_making": "The film is modelled by 6 cubic and periodic cells of 155 atoms, with no surface and no hydrogen of their own. They're fully oxidised (In at +3, Sn at +4), so no cation dopes them, and they have no carriers. A learned potential cooled each from a melt, at 30 K/ps from 1,900 to 700 K, at no pressure. Its cations began mixed at random, and cells so small can't show whether they would separate. 3 more of this film's cells were dropped for beginning to crystallise. r²SCAN relaxed the cells to zero pressure, though a cube keeps a shear stress, mostly of 1 to 2 GPa, and aged them: it put a vacancy (neutral, and +2) or a proton at each O, or a hydride beside each metal atom, relaxed, undid that and relaxed again, and kept forms that were over 0.04 eV lower with no O–O or metal–metal bond. A wider search can still find lower ones. A sputtered or ALD film isn't made so, and its structure may differ.", "known_errors": "A random sample of defects was repeated, across some tens of amorphous oxides of In or Sn with various other cations. At the same structures, 55 r²SCAN barriers differed in VASP by 0.04 eV (root mean square; 5% of their mean). Against the RPA at the same structures, 227 barriers differed by 14% of their mean in r²SCAN, 8% in HSE06, 7% in DD-PBE0 and 18% in HISS (root mean squares). On average r²SCAN's were 7% lower, and HISS's 7% higher. The following tests are of the same methods in amorphous In–Ga–Zn oxides, and not in this film. At 34 sites r²SCAN's search was repeated with twice the effort and another seed. Of their 50 lowest barriers, 37 stayed within 0.05 eV. The rest moved by a median of 24%, and three several-fold, mostly as the defect began in another form. At the full cutoff and with opposite finite differences, 12 hops' r²SCAN prefactors moved by 0.08 of a decade (root mean square; 20%), but the harmonic approximation itself wasn't tested. Converged again in cells eight times as large, in r²SCAN at the lower cutoff, 61 barriers moved by 0.10 eV (root mean square; 12% of their mean), and most where the defect rearranges the film widely. Nine more had saddles whose filled level lay over r²SCAN's conduction edge or within 0.3 eV of it, and at least four of those ionised. Even with their electrons kept at the defect, the nine fell by 25% on average (17% in HSE06 at those structures), and two by over 75%. ", "lab_check": "Nothing that this method gives for defects in this film has been checked against measurements. Against six measured amorphous oxides with Sn or Mg, HSE06's gaps were on average 31% too narrow, and HISS's and DD-PBE0's 12 and 15% off (root mean squares). What follows is of the same method in oxides of In, Ga and Zn alone. We found no measurement of single hops in a film, or of H⁻'s, so only H⁺'s long-range diffusion was tested. For H⁺ in crystalline In₂O₃, HSE06's diffusivity at 450 °C was 6 times the measured one, within our bar of 30 times, but its activation energy was 44% (0.21 eV) too high, which misses our bar of 25%. In amorphous InGaZnO₄, HSE06's diffusivity (a geometric mean of eight cells) was off from four measured ones by a factor of 12 (from the logarithms' root mean square), within the bar of 30, being about 12 times too low at 100 °C and 19 times too high at 400. Its activation energy was 54% (0.44 eV) over the slope through those four, which misses the bar of 25%, and the other methods' were 46 to 68% over. The search was widened after the first comparison, in which HSE06 had a factor of 14 and 61%. The four are from one study, by way of a later paper's figure, of films rich in H whose ratio we took to be 1:1:1, and don't lie on one line: deuterium's slope up to 200 °C is 0.89 eV, and H's from 300 °C is 1.29. In crystalline ZnO, where we set no bar as measured slopes disagree, HSE06's diffusivity at 300 °C was about 85 times two measured ones, which traps may lower. Models of films' anneals and transistors' drift that were built on like calculations have missed their tests against measurements.", "cell": {"atoms": "In50 Sn10 O95", "side_Å": 12.63, "film's_density_g/cm³": 6.92}, "site": "cell 1, site 144, an O that was chosen at random, apart from its cell's others", "charges": [{"charge": "+1", "start": {"hydrogen_is": "a hydroxyl", "hydrogen": [{"nearest_O_Å": 0.984, "next_O_Å": 2.0, "between_those_O_Å": 2.95, "nearest_O's_metals": "Sn at 2.08 Å (6 O), In at 2.33 Å (6 O)", "Bader_charge_e": 0.61}]}, "search": "32 relaxations at neighbouring places, 20 NEBs and 23 saddles", "hops": [{"hop": "the proton moves to another O", "saddles_on_the_way": 1, "H_moves_Å": [1.02], "film's_change": {"furthest_move": "In by 0.33 Å", "bonds_made": "1 In–O"}, "saddle": {"its_unstable_mode_moves_most": "H", "hydrogen": [{"nearest_O_Å": 1.238, "next_O_Å": 1.28, "between_those_O_Å": 2.51, "nearest_O's_metals": "Sn at 2.08 Å (5 O), In at 2.26 Å (6 O)", "Bader_charge_e": 0.61}], "atoms_within_3.5_Å_of_the_moving_H_xyz": "H 0.00 0.00 0.00; O 0.12 1.11 -0.54; O 0.02 -1.18 0.50; Sn 2.01 1.23 -1.38; Sn 0.58 -1.05 2.48; In 1.20 -2.17 -1.55; O 2.59 -0.65 -1.25; O 0.16 0.96 2.80; O -2.38 0.16 1.84; O 2.38 -0.17 1.92; In -3.07 -0.12 -0.03; O -2.39 -1.80 -1.04; In -1.26 2.90 -0.63; In -1.32 -3.09 0.35; O -0.02 -1.47 -3.12; In 1.92 1.88 2.18", "imaginary_wavenumber_cm⁻¹": 1198}, "end": {"hydrogen_is": "a hydroxyl", "hydrogen": [{"nearest_O_Å": 0.986, "next_O_Å": 1.98, "between_those_O_Å": 2.94, "nearest_O's_metals": "Sn at 2.14 Å (5 O), In at 2.26 Å (6 O)", "Bader_charge_e": 0.61}]}, "end_over_the_start_eV": {"r²SCAN": 0.07, "HSE06": 0.13, "DD-PBE0": 0.13, "HISS": 0.21}, "barrier_eV": {"r²SCAN": 0.37, "HSE06": 0.46, "DD-PBE0": 0.46, "HISS": 0.6}, "barrier's_range_across_methods": {"eV": 0.23, "percent_of_their_mean": 48}, "zero-point_change_eV": -0.16, "rates": {"100 °C": {"prefactor_THz": 5600.0, "log10_of_the_rate_per_second": {"r²SCAN": 10.7, "HSE06": 9.5, "DD-PBE0": 9.6, "HISS": 7.6}, "range_in_decades": 3.1, "H's_rate_over_D's": 5.9}, "250 °C": {"prefactor_THz": 1100.0, "log10_of_the_rate_per_second": {"r²SCAN": 11.4, "HSE06": 10.6, "DD-PBE0": 10.6, "HISS": 9.2}, "range_in_decades": 2.2, "H's_rate_over_D's": 3.4}, "400 °C": {"prefactor_THz": 510.0, "log10_of_the_rate_per_second": {"r²SCAN": 11.9, "HSE06": 11.3, "DD-PBE0": 11.3, "HISS": 10.2}, "range_in_decades": 1.7, "H's_rate_over_D's": 2.6}}}], "notes": ["At the start, relaxing in HSE06 led to another structure, with a move of 0.9 Å, so that has no value."]}, {"charge": "−1", "start": {"hydrogen_is": "H on metal", "hydrogen": [{"nearest_O_Å": 2.445, "its_metals": "Sn at 1.74 Å (5 O), In at 1.85 Å (5 O)", "Bader_charge_e": -0.46}]}, "search": "63 relaxations at neighbouring places, 24 NEBs and 29 saddles", "ionising": "It can give electrons to the conduction band, as it becomes a hydroxyl. In r²SCAN the lowest such way found has its top 0.58 eV over the start. That is only an upper bound, and has no rate, since the band lies well over its true edge at this k-point.", "hops": [{"hop": "from H on metal to a hydroxyl", "saddles_on_the_way": 4, "H_moves_Å": [2.5], "film's_change": {"furthest_move": "O by 0.78 Å", "move_over_0.5_Å": "6 O and 1 Sn", "bonds_broken": "2 In–O and 1 Sn–O", "bonds_made": "5 In–O"}, "saddle": {"its_unstable_mode_moves_most": "H", "hydrogen": [{"nearest_O_Å": 1.573, "its_metals": "Sn at 1.78 Å (5 O)", "Bader_charge_e": -0.08}], "atoms_within_3.5_Å_of_the_moving_H_xyz": "H 0.00 0.00 0.00; O -1.20 0.53 0.87; Sn 1.62 0.01 -0.75; O 1.81 1.49 1.02; In 0.41 0.85 2.52; O 0.78 0.23 -2.63; O 1.92 -2.04 -0.77; In -2.73 -0.94 0.86; O 1.20 -1.15 2.56; O -1.26 -2.41 1.52; In -2.27 2.13 0.09; O -0.38 3.34 0.37; In 0.28 -3.26 -0.86; O -1.54 2.27 -2.01; O -0.97 -2.40 -2.32", "imaginary_wavenumber_cm⁻¹": 380}, "end": {"hydrogen_is": "a hydroxyl", "hydrogen": [{"nearest_O_Å": 0.988, "next_O_Å": 2.87, "between_those_O_Å": 3.31, "nearest_O's_metals": "In at 2.10 Å (6 O), In at 2.15 Å (5 O)", "Bader_charge_e": 0.5}], "trapped_electrons": {"of_the_highest_filled_level": "Sn with 4 O has 23% (and gains 0.93 e)"}}, "end_over_the_start_eV": {"r²SCAN": -0.5, "HSE06": -0.59, "DD-PBE0": -0.58, "HISS": -0.48}, "barrier_eV": {"r²SCAN": 0.37, "HSE06": 0.41, "DD-PBE0": 0.41, "HISS": 0.57, "HSE06, relaxed": 0.4}, "barrier's_range_across_methods": {"eV": 0.2, "percent_of_their_mean": 46}, "zero-point_change_eV": -0.1, "other_saddles_that_slow_it": [{"over_r²SCAN's_highest_eV": {"r²SCAN": -0.02, "HSE06": -0.13, "DD-PBE0": -0.13, "HISS": -0.32}, "imaginary_wavenumber_cm⁻¹": 58, "zero-point_change_eV": -0.03, "prefactor_THz": {"100 °C": 19.0, "250 °C": 17.0, "400 °C": 16.0}}, {"over_r²SCAN's_highest_eV": {"r²SCAN": -0.07, "HSE06": -0.07, "DD-PBE0": -0.07, "HISS": -0.17}, "imaginary_wavenumber_cm⁻¹": 47, "zero-point_change_eV": -0.02, "prefactor_THz": {"100 °C": 8.1, "250 °C": 8.1, "400 °C": 8.1}}], "rates": {"100 °C": {"prefactor_THz": 790.0, "log10_of_the_rate_per_second": {"HSE06": 8.2, "DD-PBE0": 8.3, "HISS": 7.1, "HSE06, relaxed": 8.4}, "range_in_decades": 1.3, "H's_rate_over_D's": 1.3}, "250 °C": {"prefactor_THz": 430.0, "log10_of_the_rate_per_second": {"HSE06": 9.5, "DD-PBE0": 9.6, "HISS": 8.9, "HSE06, relaxed": 9.6}, "range_in_decades": 0.8, "H's_rate_over_D's": 1.1}, "400 °C": {"prefactor_THz": 320.0, "log10_of_the_rate_per_second": {"HSE06": 10.2, "DD-PBE0": 10.3, "HISS": 9.8, "HSE06, relaxed": 10.3}, "range_in_decades": 0.5, "H's_rate_over_D's": 1.1}}, "notes": ["At the saddle, in r²SCAN, the highest filled level lies over the conduction edge or within 0.3 eV of it, so in a larger cell the band may take its electrons.", "At the end, in r²SCAN, the highest filled level lies over the conduction edge or within 0.3 eV of it, so in a larger cell the band may take its electrons.", "At the end, relaxing in HSE06 led to another structure, with a move of 0.8 Å, so that has no value.", "Its rates, and H's over D's (in r²SCAN), count the other saddles given too, while the barrier and the prefactor beside them are those of r²SCAN's highest alone. A height over it is from single points at both saddles, as the search left them, with spin tested only at a narrow gap. Relaxed HSE06 takes HSE06's."]}, {"hop": "H moves among the metals", "saddles_on_the_way": 4, "H_moves_Å": [3.27], "film's_change": {"furthest_move": "O by 1.03 Å", "move_over_0.5_Å": "4 O and 1 Sn", "bonds_broken": "2 In–O and 1 Sn–O", "bonds_made": "2 In–O"}, "saddle": {"its_unstable_mode_moves_most": "H", "hydrogen": [{"nearest_O_Å": 2.294, "its_metals": "Sn at 1.83 Å (5 O), In at 2.34 Å (5 O)", "Bader_charge_e": -0.42}], "atoms_within_3.5_Å_of_the_moving_H_xyz": "H 0.00 0.00 0.00; Sn 1.45 1.08 0.28; O -0.33 -1.50 -1.70; O -0.36 1.65 1.60; In 0.91 -2.15 -0.12; O 2.38 -0.71 0.25; In -1.97 0.12 1.57; O 1.05 1.81 -1.53; O -0.60 -1.38 2.30; In -0.65 1.53 -2.66; O -2.74 -1.58 0.55; In -2.43 -1.61 -1.57; O -2.39 0.46 -2.32", "imaginary_wavenumber_cm⁻¹": 77}, "end": {"hydrogen_is": "H on metal", "hydrogen": [{"nearest_O_Å": 2.363, "its_metals": "Sn at 1.92 Å (4 O), In at 2.16 Å (5 O)", "Bader_charge_e": -0.47}]}, "end_over_the_start_eV": {"r²SCAN": 0.97, "HSE06": 1.01, "DD-PBE0": 1.0, "HISS": 1.1}, "barrier's_range_across_methods": {"eV": 0.23, "percent_of_their_mean": 19}, "zero-point_change_eV": -0.07, "rates": {"100 °C": {"prefactor_THz": 300.0, "log10_of_the_rate_per_second": {"r²SCAN": -0.6, "HSE06": -1.7, "DD-PBE0": -1.6, "HISS": -3.8, "HSE06, relaxed": -1.5}, "range_in_decades": 3.1, "H's_rate_over_D's": 1.4}, "250 °C": {"prefactor_THz": 200.0, "log10_of_the_rate_per_second": {"r²SCAN": 3.5, "HSE06": 2.8, "DD-PBE0": 2.9, "HISS": 1.3, "HSE06, relaxed": 2.9}, "range_in_decades": 2.2, "H's_rate_over_D's": 1.3}, "400 °C": {"prefactor_THz": 170.0, "log10_of_the_rate_per_second": {"r²SCAN": 5.8, "HSE06": 5.3, "DD-PBE0": 5.3, "HISS": 4.1, "HSE06, relaxed": 5.3}, "range_in_decades": 1.7, "H's_rate_over_D's": 1.2}}, "notes": ["At the end, relaxing in HSE06 led to another structure, with a move of 0.8 Å, so that has no value."]}]}], "note_on_the_runs": "A run of rough relaxations has up to four, with the time of all and the steps of the longest.", "run_times": ["rough r²SCAN relaxations of a search, in our DFT code, 27 runs (156 atoms): 213 to 1,503 s each on 4 vCPUs (AMD EPYC, Intel Xeon).", "rough r²SCAN bands, with their saddles and descents, in our DFT code, 44 runs (156 atoms): 191 to 7,869 s each on 4 vCPUs (AMD EPYC, Intel Xeon).", "r²SCAN saddle search and single point, in our DFT code, 4 runs (156 atoms): 212 to 761 s each on 8 vCPUs (AMD EPYC, Intel Xeon).", "single points in HSE06, DD-PBE0, HISS, with the search for lower states, in our DFT code, 3 runs (156 atoms): 701 to 1,364 s each on 16 vCPUs (AMD EPYC, Intel Xeon).", "HSE06 saddle search and single point, in our DFT code, 2 runs (156 atoms): 1,138 to 2,517 s each on 16 vCPUs (Intel Xeon).", "r²SCAN relaxation and single point, in our DFT code, 3 runs (156 atoms): 463 to 517 s each on 8 vCPUs (Intel Xeon).", "HSE06 relaxation and single point, in our DFT code, 3 runs (156 atoms): 501 to 1,026 s each on 16 vCPUs (AMD EPYC, Intel Xeon).", "the whole cell's rough r²SCAN force constants, by finite differences, in our DFT code, 7 runs (156 atoms): 161 to 217 s each on one H100.", "single points in HSE06, DD-PBE0, HISS, with the search for lower states, in our DFT code, 3 runs (156 atoms): 41 to 94 s each on one H100.", "HSE06 saddle search and single point, in our DFT code (156 atoms): 34 s on one H100.", "single points in r²SCAN, HSE06, DD-PBE0, HISS, with the search for lower states, in our DFT code, 4 runs (156 atoms): 37 to 114 s each on one H100."]}